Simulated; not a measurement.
{"formula": "Ba2AgAs", "space_group": "R-3m", "property": "effective masses", "method": {"name": "r²SCAN+rVV10 without spin–orbit coupling or phonons, as the bare bands' conductivity masses, averaged over each edge's carriers at 300 K", "program": "The DFT code and BoltzTraP2 26.3.1", "known_error": "In our tests against HSE06 with spin–orbit coupling, r²SCAN's mean masses were 8% off for the electrons of 12 semiconductors and 13% off for the holes of nine, which were mostly too light."}, "notes": ["A carrier's mass is the harmonic mean over directions.", "The distance to the next band is the least at one k-point, among the states within 0.1 eV of the edge.", "Coordinates of k are in the reciprocal axes of the conventional cell."], "caution": "The crystal's structure or ground state is in some doubt; see the notes after the results.", "structure": {"cell": {"a": 4.793, "c": 23.516}, "sites": [["Ba", "6c", 0, 0, 0.2391], ["Ag", "3a", 0, 0, 0], ["As", "3b", 0, 0, 0.5]], "relaxed_in": "r²SCAN+rVV10", "starting_structure": "a calculated one from the Alexandria database"}, "values": {"electron_mass_mₑ": 0.37, "electron_density_of_states_mass_mₑ": 0.81, "effective_density_of_conduction_states_at_300_K_per_cm3": 1.8e+19, "conduction_bottom_at": "zone-boundary point k = (0.5, 0, 0.5)", "distance_to_the_next_conduction_band_eV": 0.86, "hole_mass_mₑ": 2.5, "hole_masses_by_direction_mₑ": {"in the ab plane": 2.2, "along c": 3.3}, "hole_density_of_states_mass_mₑ": 7.5, "effective_density_of_valence_states_at_300_K_per_cm3": 5.2e+20, "valence_top_at": "near k = (0.22, 0.22, 1.5)", "distance_to_the_next_valence_band_eV": 0.01}, "ground_state": {"method": "r²SCAN+rVV10", "program": "dft", "energy_above_hull_meV_per_atom": 148, "magnetic_order": "none"}, "notes_on_the_results": {"notes": ["The remaining notes are on the crystal's structure and ground state.", "Another structure of this formula, one built by analogy with a form of Ba₂AuAs, in space group Fm-3m, lies 70 meV per atom below the crystal.", "At its size, the gap in r²SCAN+rVV10 is typically 20 to 40% too narrow, by our tests, and can be under half the real one."]}, "run_times": {"this_property": ["r²SCAN+rVV10 single point with band energies, 3 runs (4 atoms, 196 k-points): from 7 s (bands at 1 k-point) to 14 s (bands at 158 k-points) on 4 vCPUs (AMD EPYC), summing to 30 s.", "r²SCAN+rVV10 single point with band energies, 4 runs (4 atoms, 196 k-points): from 6 s (bands at 283 k-points) to 8 s (bands at 320 k-points) on 16 vCPUs (AMD EPYC), summing to 28 s.", "BoltzTraP2, band interpolation and Boltzmann transport (4 atoms, 4 bands, 712 irreducible k-points): 33 s on 4 vCPUs (AMD EPYC).", "Together these used 12 vCPU-minutes."]}}